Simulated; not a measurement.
{"formula": "Ba3Ir2Zn7", "space_group": "I4/mmm", "property": "optical response and colour of a metal", "method": {"name": "r²SCAN", "program": "dft", "known_error": "In our tests on 21 metals, its reflectance near 633 nm missed the measured one by 4 percentage points in the median, but by 19 to 28 in copper, TiN and AuAl₂, and in an earlier test by 38 in VN."}, "notes": ["The spectrum is that of independent particles, without local fields or spin–orbit coupling. The free electrons' damping isn't calculated, but taken as 0.1 eV. The transitions between bands are smeared by 0.1 eV, and their lifetimes, which would smooth peaks and dips, are left out.", "A reflectance is a flat surface's at normal incidence, and the colour is that of its mirror reflection in daylight. They and ε are means over polarisations. The film is free-standing and has that mean ε, and the sunlight is AM1.5G. The sphere is far smaller than the wavelength, and a value for a range is a mean over photon energy. The dip is the lowest clear local minimum from 390 to 750 nm, and its place is only rough.", "The lowest plasmon is taken as the first energy at which ε₁ rises through zero with an ε₂ under 2, or under 5 if that zero is sharp. The strongest peak of energy loss can lie far higher. Over 8 eV ε₁ often grazes zero, so the plasmon can be many eV wide, and another zero could have counted. Its energy hasn't been tested against measurement."], "values": {"unscreened_plasma_energy_of_free_electrons_eV": 2.1, "least_unscreened_plasma_energy_over_polarisations_eV": 1.81, "polarisation_of_plasmon_and_onset": "across c", "lowest_plasmon_eV": 10.37, "interband_onset_eV": null, "reflectance_percent": {"450 nm": 31, "550 nm": 32, "633 nm": 31, "650 nm": 31}, "permittivity_at_633_nm": {"ε1": 4.6, "ε2": 6.8}, "dip_in_reflectance": {"wavelength_nm": 610, "reflectance_percent": 30}, "interband_ε2": {"0.5 eV": 61, "0.75 eV": 21, "1 eV": 9.7, "1.25 eV": 5.7, "1.5 eV": 7.2, "2 eV": 6.7, "3 eV": 8.3, "5 eV": 6.2}, "colour_CIELAB": {"L*": 63, "a*": -2, "b*": 0, "C*": 2}, "sunlight_absorbed_by_an_opaque_piece_percent": 59, "daylight_through_a_10_nm_film_percent": 48, "width_of_hyperbolic_range_eV": 0.0, "absorption_of_a_small_sphere_in_water_um2_per_um3": {"400 to 700 nm": 17, "700 to 1350 nm": 12}, "mean_interband_ε2_from_800_to_2500_nm": 16}, "structure": {"cell": {"a": 4.889, "c": 26.445}, "sites": [["Ba", "2a", 0, 0, 0], ["Ba", "4e", 0, 0, 0.1817], ["Ir", "4e", 0, 0, 0.4084], ["Zn", "2b", 0, 0, 0.5], ["Zn", "4e", 0, 0, 0.318], ["Zn", "8g", 0, 0.5, 0.0909]], "relaxed_in": "r²SCAN", "starting_structure": "a calculated one from the Alexandria database"}, "ground_state": {"method": "r²SCAN", "program": "dft", "energy_above_hull_meV_per_atom": 47, "magnetic_order": "none"}, "notes_on_the_results": {"notes": ["The free electrons' plasma energy is 2.10 eV (2.2 across c and 1.8 along c). The plasmon is given for light polarised across c, where the crystal conducts best. That polarisation's ε₁ first rises through zero at 1.10 eV, but with an ε₂ of 5.5 that is too damped to count as a plasmon. The lowest zero that is sharp, or has little loss, is the plasmon at 10.37 eV.", "Up to 8 eV, the mean ε₂ of the transitions between bands has a local peak of 9.3 at 4.3 eV. For light polarised across c, the ε₂ of the transitions between bands is already over 1 at 0.3 eV, the lowest energy that is looked at, so no onset is given. A clear window, in which it stays under 1 just above the plasmon, is looked for only where the plasmon lies under 5 eV.", "Between 0.5 and 5 eV, a small sphere of it in water absorbs with its most prominent peak at 1.62 eV, where its cross-section for each volume is 17 μm² per μm³ and ε is −2.5 + 5.1i for the polarisation that absorbs most. By 5 eV that cross-section has risen further, to 70. The sphere's plasmon needs ε₁ near −3.5 and a small ε₂.", "From 1.10 eV to 1.73 eV, ε₁ is negative for one polarisation and positive for another, and that is the widest of several such stretches. But to count as hyperbolic it has to be larger in size than ε₂ in both, and no such range is 0.05 eV wide. Within that stretch it comes nearest at 1.33 eV, where ε is 5.1 + 5.2i across c and −7.3 + 7.6i along c."]}, "run_times": {"this_property": ["r²SCAN single point with independent-particle optics (12 atoms, 243 k-points, 187 bands, k·p interpolation between the k-points): 2.6 min on 4 vCPUs (AMD EPYC)."]}}